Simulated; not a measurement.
{"formula": "Y3Sc", "space_group": "Pmmn", "property": "plasma frequency and Fermi velocity", "method": {"name": "r²SCAN", "program": "The DFT code and BoltzTraP2 26.3.1", "known_error": "In our tests on 28 metals, its plasma frequencies missed the measured ones by 13% in the median and were mostly too high, most of all in the magnets Fe and FeSn, at 1.7 and 2.6 times the measured."}, "notes": ["BoltzTraP2 interpolated the bands from 378 irreducible k-points. The sums over the Fermi surface are at 300 K, without spin–orbit coupling. The plasma frequency is Drude's, unscreened. All electrons are taken to have one mean free path λ, which isn't calculated. Correlations that make electrons heavier are left out.", "These are the figures of the magnetic order that is given, and can change much with that order.", "The remaining notes are on the crystal's structure and ground state.", "r²SCAN can give a metal moments that are too large, or that the real one lacks, and can choose the wrong order."], "values": {"plasma_frequency_eV": 2.61, "rms_fermi_velocity_1e5_m_per_s": 3.07, "resistivity_times_mean_free_path_1e-16_ohm_m2": 23.5, "lowest_plasma_frequency_eV": 2.18, "highest_plasma_frequency_eV": 3.3, "resistivity_times_mean_free_path_along_best_axis_1e-16_ohm_m2": 15.4, "resistivity_times_mean_free_path_along_worst_axis_1e-16_ohm_m2": 32.0, "spin_polarisation_of_current_percent": -1}, "structure": {"origin_choice": 2, "cell": {"a": 5.733, "b": 7.113, "c": 6.168}, "sites": [["Y", "2a", 0.25, 0.25, 0.1558], ["Y", "4e", 0.25, 0.0015, 0.6698], ["Sc", "2b", 0.25, 0.75, 0.1713]], "relaxed_in": "r²SCAN", "starting_structure": "a calculated one from the Alexandria database"}, "ground_state": {"method": "r²SCAN", "program": "dft", "energy_above_hull_meV_per_atom": 24, "magnetic_order": "ferromagnetic"}, "notes_on_the_results": {"notes": ["The plasma frequency is 3.30 eV along a, 2.20 along b and 2.18 along c, with a root mean square of 2.61.", "The resistivity times λ is 15.4 × 10⁻¹⁶ Ω m² along a, 31.6 along c and 32.0 along b, with a harmonic mean of 23.5.", "The mean plasma frequency is 1.84 eV for the majority spin and 1.86 eV for the minority spin, which add in squares. In these sums the two spins have 0.41 and 0.46 states per eV and atom, with root-mean-square velocities of 3.13 and 3.02 × 10⁵ m/s. With one relaxation time, the current's spin polarisation is 1%, in favour of the minority spin."]}, "run_times": {"this_property": ["r²SCAN single point with band energies, 5 runs (8 atoms, 360 k-points, spin-polarised): from 18 s (bands at 160 k-points) to 31 s (bands at 320 k-points) on 16 vCPUs (AMD EPYC), summing to 2.0 min.", "BoltzTraP2, band interpolation and Boltzmann transport, 3 runs (8 atoms): from 3 s (18 bands, 63 irreducible k-points) to 5 s (21 bands, 378 irreducible k-points) on 4 vCPUs (AMD EPYC), summing to 12 s.", "Together these used 34 vCPU-minutes."]}}